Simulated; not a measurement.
{"formula": "CaMgInSn", "space_group": "Pmmm", "property": "Bader charges", "method": {"name": "r²SCAN, with Bader's analysis of the density", "program": "our DFT code", "known_error": "In our tests on over 100 crystals, our DFT code's and VASP's mean charges of an element differed by 0.01 e in the median, and by about 0.3 e at most, in perchlorates, where our DFT code's match a calculation with all the electrons."}, "notes": ["A Bader charge is not an oxidation state: in a salt it's usually smaller, and in an alloy it also counts how the atoms share the space.", "Our own script averages the atoms' charges, and gives any maximum of the density on a bond between two like atoms of a non-metal or metalloid to those atoms.", "Electrons between the atoms, as in an electride, count as an atom's unless the density has a maximum there.", "The values leave out spin–orbit coupling."], "structure": {"cell": {"a": 4.497, "b": 4.673, "c": 4.766}, "sites": [["Ca", "1a", 0, 0, 0], ["Mg", "1g", 0, 0.5, 0.5], ["In", "1d", 0.5, 0, 0.5], ["Sn", "1f", 0.5, 0.5, 0]], "relaxed_in": "r²SCAN", "starting_structure": "a calculated one from the Alexandria database"}, "values": {"mean_charges_e": {"Ca": 1.27, "Mg": 1.3, "In": -1.07, "Sn": -1.5}, "mean_basin_volumes_Å3": {"Ca": 14.4, "Mg": 9.9, "In": 35.8, "Sn": 40.0}}, "ground_state": {"method": "r²SCAN", "program": "our DFT code", "energy_above_hull_meV_per_atom": 103, "magnetic_order": "none"}, "run_times": {"this_property": ["Our DFT code, r²SCAN single point with Bader charges (4 atoms, 1,960 k-points): 28 s on 4 vCPUs (AMD EPYC)."]}}